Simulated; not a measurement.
{"formula": "BaSiF6", "space_group": "R-3m", "property": "point defect", "of": {"defect": "F vacancy"}, "method": {"name": "DD-RSH-CAM supercell at one k-point, with the atoms held where r²SCAN left them after a search in PBEsol, and corrected for its size", "program": "VASP 6.6.1, with our DFT code for the band gap and the permittivities, and pydefect 0.10.1 for the correction", "known_error": "Seven anion vacancies' levels were 0.2 eV from measured ones on average."}, "notes": ["Charges from +1 to −1 were calculated, in a supercell of 64 atoms whose images lie 9.5 Å apart. There, at one mean-value k-point, away from Γ, VASP relaxed five defect structures with PBEsol, and then, with r²SCAN, the best at each charge that the defect held. A relaxation stops, often at its first step in the second functional, once it is predicted to gain under 4 meV more in the first or 8 meV in the second, and that gain is counted. One that runs out of steps may have up to 50 meV left. The size correction (after Kumagai and Oba) uses a static permittivity of 7.1 to 7.4 by axis.", "In our tests on seven alkali halides, DD-RSH-CAM's gap was within 0.45 eV of the measured one in five, and 0.8 and 1.3 eV too wide in the two fluorides. So this gap may be too wide, and levels may lie nearer one edge or both than is given.", "The remaining notes are on the crystal's structure and ground state.", "The gap of a halide in r²SCAN is typically 25 to 35% too narrow, by our tests."], "caution": "Some of these results are doubtful; see the notes after them.", "structure": {"cell": {"a": 7.199, "c": 6.981}, "sites": [["Ba", "3a", 0, 0, 0], ["Si", "3b", 0, 0, 0.5], ["F", "18h", 0.1099, 0.8901, 0.643]], "relaxed_in": "r²SCAN", "starting_structure": "a measured one from the Crystallography Open Database"}, "values": {"host_band_gap_eV": 14.46, "stable_charges": [1, 0, -1], "transition_levels": [{"charges": "+1/0", "above_valence_band_eV": 10.05, "below_conduction_band_eV": 4.42}, {"charges": "0/-1", "above_valence_band_eV": 10.82, "below_conduction_band_eV": 3.65}]}, "ground_state": {"method": "r²SCAN", "program": "our DFT code", "energy_above_hull_meV_per_atom": 0, "magnetic_order": "none"}, "notes_on_the_results": {"notes": ["VASP then ran DD-RSH-CAM on three of the defect's structures and on the perfect cell, with the atoms held. Those are the states that were stable in r²SCAN or might become so, and the hybrid hasn't tested any other charge. The valence-band top is the perfect cell's highest level, moved by r²SCAN's step from its k-point to the true top, and the gap of 14.5 eV is DD-RSH-CAM's by our DFT code. DD-RSH-CAM's share of exact exchange falls from 100% at short range to 46% at long range, which is the inverse of the crystal's electronic permittivity, and is half way between at 0.3 Å.", "As the Fermi level rises through the gap, the defect's charge goes from +1 to 0, then −1. (+1/0) lies 10.05 eV above the valence-band top and 4.42 eV below the conduction-band bottom. (0/−1) lies 10.82 eV above the valence-band top and 3.65 eV below the conduction-band bottom.", "Counting from the valence-band top, the study from r²SCAN's energies, in HSE06's gap of 10.2 eV, has (+1/0) at 6.66 eV; (0/−1) at 7.47 eV. That puts (+1/0) 3.50 eV and (0/−1) 2.69 eV below HSE06's conduction-band bottom.", "At a charge of +1, its nearest Si (at first 1.69 Å away) moves about 0.2 Å outwards. At a charge of 0, with one unpaired electron and 53% of the atoms' spin on one Si, its nearest Si (at first 1.69 Å away) moves about 0.05 Å inwards. At a charge of −1, its nearest Si (at first 1.69 Å away) moves about 0.3 Å inwards.", "At a charge of −1, DD-RSH-CAM leaves a force of 1.3 eV/Å, net of any in the perfect cell, on an atom, so that state might gain up to some tenths of an eV by relaxing."]}, "run_times": {"this_property": ["Our DFT code, r²SCAN DFPT permittivity and Born charges with their ground state (8 atoms, 100 k-points, further k-points of its own for the field's response): 15 s on 4 vCPUs (AMD EPYC).", "Our DFT code, RPA@r²SCAN dielectric matrix at one q-point with its ground state (8 atoms, 2×2×2 k-mesh, 938 empty bands, 150 eV screening cutoff): 6 s on 16 vCPUs (AMD EPYC).", "Our DFT code, DD-RSH-CAM single point (8 atoms, 54 k-points): 14 s on 16 vCPUs (AMD EPYC).", "Our DFT code, r²SCAN single point (8 atoms, 100 k-points): 5 s on 4 vCPUs (AMD EPYC).", "Our DFT code, HSE06 single point (8 atoms, 54 k-points): 10 s on 16 vCPUs (AMD EPYC).", "Our DFT code, r²SCAN single point with band energies (8 atoms, 160 k-points, bands at 4 k-points): 6 s on 4 vCPUs (AMD EPYC).", "Our DFT code, r²SCAN DFPT Γ-point phonons, permittivity and Born charges with their ground state (8 atoms, 100 k-points, further k-points of its own for the field's response): 11 s on 16 vCPUs (AMD EPYC).", "pydefect, finite-size charge corrections, 6 runs: 2 to 3 s each on 4 vCPUs, summing to 15 s.", "Its runs, timed or not, include those on the perfect crystal, and the semilocal search for the defect's structures."]}}